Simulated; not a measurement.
{"formula": "KLi2AcSb2", "space_group": "P-3m1", "property": "band gap", "method": {"name": "HSE06, without phonons or spin–orbit coupling, but for the values that name the coupling", "program": "dft", "known_error": "In our tests on 150 semiconductors to which it gave 1 to 4 eV, HSE06 missed the measured gap by 0.3 eV on average, and was up to about 1 eV too narrow in ionic ones."}, "notes": ["The change that spin–orbit coupling makes to the gap is from HSE06 made self-consistent with it.", "In our tests on 16 gaps under 4 eV, HSE06 with the coupling was 0.2 eV narrower than measured on average, and it can be 1 eV narrower in an ionic crystal."], "values": {"band_gap_eV": 1.2, "gap_type": "indirect", "valence_top_at": "Γ", "conduction_bottom_at": "L", "least_direct_gap_eV": 1.75, "least_direct_gap_at": "L", "band_gap_with_spin_orbit_eV": 0.98, "least_direct_gap_with_spin_orbit_eV": 1.61}, "structure": {"cell": {"a": 4.808, "c": 8.966}, "sites": [["K", "1a", 0, 0, 0], ["Li", "2d", "1/3", "2/3", 0.2363], ["Ac", "1b", 0, 0, 0.5], ["Sb", "2d", "1/3", "2/3", 0.725]], "relaxed_in": "r²SCAN+rVV10", "starting_structure": "a calculated one from the Alexandria database"}, "ground_state": {"method": "r²SCAN+rVV10", "program": "dft", "energy_above_hull_meV_per_atom": 0, "band_gap_eV": 1.02, "band_gap_with_spin_orbit_eV": 0.83, "magnetic_order": "none"}, "run_times": {"this_property": ["HSE06 single point with band energies, 2 runs (6 atoms): 9 s (36 k-points, bands at 1 k-point) and 48 s (108 k-points, bands at 2 k-points) on 16 vCPUs.", "HSE06+SOC single point with band energies (6 atoms, 36 k-points, bands at 1 k-point): 1.9 min on 32 vCPUs (Intel Xeon).", "Together these used 77 vCPU-minutes."]}}